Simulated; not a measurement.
{"formula": "CaLa3N4", "space_group": "Pm-3m", "property": "plasma frequency and Fermi velocity", "method": {"name": "r²SCAN", "program": "The DFT code and BoltzTraP2 26.3.1", "known_error": "In our tests on 28 metals, its plasma frequencies missed the measured ones by 13% in the median and were mostly too high, most of all in the magnets Fe and FeSn, at 1.7 and 2.6 times the measured."}, "notes": ["BoltzTraP2 interpolated the bands from 70 irreducible k-points. The sums over the Fermi surface are at 300 K, without spin–orbit coupling. The plasma frequency is Drude's, unscreened. All electrons are taken to have one mean free path λ, which isn't calculated. Correlations that make electrons heavier are left out.", "These are the figures of the magnetic order that is given, and can change much with that order."], "caution": "The crystal's structure or ground state is in some doubt; see the notes after the results.", "values": {"plasma_frequency_eV": 3.26, "rms_fermi_velocity_1e5_m_per_s": 3.69, "resistivity_times_mean_free_path_1e-16_ohm_m2": 18.9, "spin_polarisation_of_current_percent": -93}, "structure": {"cell": {"a": 5.208}, "sites": [["Ca", "1a", 0, 0, 0], ["La", "3c", 0, 0.5, 0.5], ["N", "1b", 0.5, 0.5, 0.5], ["N", "3d", 0.5, 0, 0]], "relaxed_in": "r²SCAN", "starting_structure": "a calculated one from the Alexandria database"}, "ground_state": {"method": "r²SCAN", "program": "dft", "energy_above_hull_meV_per_atom": 72, "magnetic_order": "ferromagnetic", "kind_of_order_is_decided_in_this_method": false}, "notes_on_the_results": {"notes": ["The mean plasma frequency is 0.59 eV for the majority spin and 3.21 eV for the minority spin, which add in squares. In these sums the two spins have 0.05 and 0.48 states per eV and atom, with root-mean-square velocities of 2.11 and 3.83 × 10⁵ m/s. With one relaxation time, the current's spin polarisation is 93%, in favour of the minority spin.", "The remaining notes are on the crystal's structure and ground state.", "The magnetic order is undecided, since the lowest states are too close to rank with confidence. DFT often gives a metal weak moments that the real one lacks, so this one's may not be real."]}, "run_times": {"this_property": ["r²SCAN single point with band energies (8 atoms, 864 k-points, bands at 28 k-points, spin-polarised): 26 s on 4 vCPUs (Intel Xeon).", "r²SCAN single point with band energies, 2 runs (8 atoms, 864 k-points, spin-polarised): 14 s (bands at 70 k-points) and 23 s (bands at 320 k-points) on 16 vCPUs (Intel Xeon).", "BoltzTraP2, band interpolation and Boltzmann transport, 2 runs (8 atoms, 18 bands): 8 s (28 irreducible k-points) and 10 s (70 irreducible k-points) on 4 vCPUs (Intel Xeon).", "Together these used 13 vCPU-minutes."]}}